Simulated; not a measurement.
{"formula": "BaIrPd2Ga4", "space_group": "R-3m", "property": "Mössbauer parameters", "of": {"nucleus": "193Ir"}, "method": {"name": "r²SCAN", "program": "dft", "known_error": "In our tests its isomer shifts missed 7 measured ones by 0.12 mm/s on average, of a range of 2.5, but none was in an alloy."}, "notes": ["The parameters are for atoms at rest. They are calculated with harder PAW data than usual. Velocities are for the γ ray of 73 keV.", "The isomer shift is against Ir metal, from the density at the nucleus by a straight line that is fitted to the measured shifts of 7 sites. So few sites make the known error itself unsure, and five of them are complex ions, which we calculated in salts of our own choice. We have compared this nucleus's splitting with measurement in only one oxide, where they agreed.", "Spin–orbit coupling is left out, which can move the gradients at and beside Ir. In our tests it moved some heavy elements' by next to nothing, and Bi's in Bi₂Se₃ by over half."], "caution": "Some of these results are doubtful; see the notes after them.", "values": {"sites": {"Ir": {"isomer_shift_mm_per_s": -0.69, "quadrupole_splitting_mm_per_s": null}}}, "structure": {"cell": {"a": 4.268, "c": 29.545}, "sites": [["Ba", "3a", 0, 0, 0], ["Ir", "3b", 0, 0, 0.5], ["Pd", "6c", 0, 0, 0.2268], ["Ga", "6c", 0, 0, 0.1364], ["Ga", "6c", 0, 0, 0.411]], "relaxed_in": "r²SCAN", "starting_structure": "a calculated one from the Alexandria database"}, "ground_state": {"method": "r²SCAN", "program": "dft", "energy_above_hull_meV_per_atom": 81, "magnetic_order": "none"}, "notes_on_the_results": {"notes": ["At Ir the quadrupole splitting comes out as 0.41 mm/s in size. That isn't given as a value, since a coarser mesh of k-points changes it by 0.21 mm/s."]}, "run_times": {"this_property": ["r²SCAN single point with electric field gradients, 2 runs (8 atoms, 800 eV cutoff): 37 s (1,350 k-points) and 73 s (3,200 k-points) on 16 vCPUs (AMD EPYC)."]}}